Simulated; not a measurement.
{"formula": "PbBi2CdO6", "space_group": "R3", "property": "effective masses", "method": {"name": "r²SCAN without spin–orbit coupling or phonons, as the bare bands' conductivity masses, averaged over each edge's carriers at 300 K", "program": "The DFT code and BoltzTraP2 26.3.1", "known_error": "We have no test on bands as narrow as its holes', whose masses depend strongly on the functional, and whose real carriers often hop as small polarons, while in our tests the electrons' masses of 12 semiconductors were 8% off HSE06's."}, "notes": ["A carrier's mass is the harmonic mean over directions.", "The distance to the next band is the least at one k-point, among the states within 0.1 eV of the edge.", "Spin–orbit coupling on its heavy atoms can change the masses markedly.", "Coordinates of k are in the reciprocal axes of the conventional cell.", "The remaining notes are on the crystal's structure and ground state.", "The gap of an oxide of Zn, Cd, In or tetravalent Sn in r²SCAN is often half the real one."], "structure": {"cell": {"a": 5.972, "c": 14.832}, "sites": [["Pb", "3a", 0, 0, 0], ["Bi", "3a", 0, 0, 0.214], ["Bi", "3a", 0, 0, 0.7139], ["Cd", "3a", 0, 0, 0.4908], ["O", "9b", 0.0293, 0.749, 0.1082], ["O", "9b", 0.0301, 0.4177, 0.276]], "relaxed_in": "r²SCAN", "starting_structure": "a calculated one from the Alexandria database"}, "values": {"electron_mass_mₑ": 2.6, "electron_masses_by_direction_mₑ": {"in the ab plane": 4.7, "along c": 1.4}, "electron_density_of_states_mass_mₑ": 5.5, "effective_density_of_conduction_states_at_300_K_per_cm3": 3.3e+20, "conduction_bottom_at": "Γ", "distance_to_the_next_conduction_band_eV": 2.05, "hole_mass_mₑ": 4.5, "hole_masses_by_direction_mₑ": {"in the ab plane": 3.4, "along c": 15}, "hole_density_of_states_mass_mₑ": 14, "effective_density_of_valence_states_at_300_K_per_cm3": 1.3e+21, "valence_top_at": "near k = (0.29, −0.23, 1.06)", "distance_to_the_next_valence_band_eV": 0.14}, "ground_state": {"method": "r²SCAN", "program": "dft", "energy_above_hull_meV_per_atom": 23, "magnetic_order": "none"}, "run_times": {"this_property": ["r²SCAN single point with band energies, 2 runs (10 atoms, 4×4×4 k-mesh): 6 s (bands at 2 k-points) and 20 s (bands at 60 k-points) on 4 vCPUs (Intel Xeon).", "r²SCAN single point with band energies, 4 runs (10 atoms, 4×4×4 k-mesh): from 9 s to 72 s (both of those: bands at 320 k-points) on 16 vCPUs (Intel Xeon), summing to 2.0 min.", "BoltzTraP2, band interpolation and Boltzmann transport (10 atoms, 3 bands, 573 irreducible k-points): 6 s on 4 vCPUs (Intel Xeon).", "Together these used 34 vCPU-minutes."]}}